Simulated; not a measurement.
{"formula": "Y4RhIr", "space_group": "C2/c", "property": "Mössbauer parameters", "of": {"nucleus": "193Ir"}, "method": {"name": "r²SCAN", "program": "dft", "known_error": "These runs use the DFT code's usual PAW data, as the ground state did."}, "notes": ["The hyperfine field rests on the calculated magnetic order, leaves out its orbital and dipolar parts, which can be as large, and isn't given as a value. It has hardly been tested at this nucleus, and may be several times off.", "Spin–orbit coupling is left out, which can move the gradients at and beside Ir. In our tests it moved some heavy elements' by next to nothing, and Bi's in Bi₂Se₃ by over half.", "The gradients are those of the magnetic state, whose order, uneven filling of the orbitals or slight distortion can give a site a gradient or an asymmetry that the structure's symmetry forbids."], "caution": "The crystal's structure or ground state is in some doubt; see the notes after the results.", "structure": {"cell": {"a": 8.955, "b": 13.175, "c": 6.3, "beta": 125.45}, "sites": [["Y", "8f", 0.1354, 0.181, 0.1052], ["Y", "8f", 0.1955, 0.4378, 0.2644], ["Rh", "4e", 0, 0.9986, 0.25], ["Ir", "4e", 0, 0.6355, 0.25]], "relaxed_in": "r²SCAN", "starting_structure": "a calculated one from the Alexandria database"}, "values": {"sites": {"Ir": {"isomer_shift_mm_per_s": 2.56, "quadrupole_splitting_mm_per_s": 3.13, "Vzz_1e21_V_per_m2": 18.9, "asymmetry": 0.69, "Vzz_axis": "at 30° to its shortest bond (to Y)", "contact_hyperfine_field_T": null}}}, "ground_state": {"method": "r²SCAN", "program": "dft", "energy_above_hull_meV_per_atom": 45, "magnetic_order": "ferromagnetic", "kind_of_order_is_decided_in_this_method": false}, "notes_on_the_results": {"notes": ["The parameters are for atoms at rest. Velocities are for the γ ray of 73 keV. The splitting has the sign of eQVzz, for the ground level's tabulated quadrupole moment Q of +751 mb (Stone, IAEA, INDC(NDS)-0833, 2021).", "At Ir the calculation gives a contact hyperfine field of +4.4 T, counted as positive along the crystal's net spin moment.", "By Löwdin's projections in the DFT code, Ir's d orbitals hold 8.15 electrons, and dxy + dx²−y² − (dxz + dyz)/2 − dz² is +0.01, with z along the axis of Vzz. These counts move charge from anions to cations, so they compare only between sites with like neighbours, and to about 0.03 electron. A positive imbalance makes Vzz more positive, but uneven p orbitals, which aren't counted, often outweigh it.", "The isomer shift is against Ir metal, from the density at the nucleus by a straight line that is fitted to the measured shifts of 7 sites. So few sites make the known error itself unsure, and five of them are complex ions, which we calculated in salts of our own choice.", "The remaining notes are on the crystal's structure and ground state.", "The magnetic order is undecided, since the lowest states are too close to rank with confidence. DFT often gives a metal weak moments that the real one lacks, so this one's may not be real."]}, "run_times": {"this_property": ["r²SCAN single point with electric field gradients (12 atoms, 640 k-points, spin-polarised): 4.8 min on 16 vCPUs (Intel Xeon).", "r²SCAN single point with electric field gradients on a coarser k-mesh as a check (12 atoms, 320 k-points, spin-polarised): 1.8 min on 16 vCPUs (Intel Xeon).", "r²SCAN single point (12 atoms, 320 k-points, spin-polarised): 82 s on 16 vCPUs (Intel Xeon).", "Together these used 2.1 vCPU-hours."]}}